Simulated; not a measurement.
{"formula": "Ni2PtF8", "space_group": "C2/m", "property": "dielectric response", "method": {"name": "r²SCAN+U (U = 2.4 eV on Ni) finite displacements for the vibrations and the Born charges, by forces and Berry phases, and HSE06 perturbation theory for the electronic permittivity, at 0 K, in its magnetic order and averaged over that order's domains", "program": "dft", "known_error": "In our tests of this method on magnetic insulators in which HSE06 gave a value, most of them with a U, the electronic permittivity was typically 5% from the measured one (12 crystals, whose mean errors reached 10%), and the static one typically 7% (15, many measured at room temperature, whose mean errors reached 21%)."}, "notes": ["Perturbation theory here doesn't take r²SCAN with spin, so the electronic permittivity is HSE06's, on the same structure.", "The indices and the reflectance, at normal incidence, hold well below the gap and above the vibrations, and the polarisability is by Clausius and Mossotti's relation. A single permittivity is a mean over directions, and the single index and the reflectance follow from the mean electronic permittivity. The principal indices are listed lowest first, and the birefringence is their spread.", "Tensors have x along a and y in the plane of a and b, and a Born tensor is that of the atom at its site's listed position, with a row for each direction of the field. An element's sites are numbered in the structure's order.", "The listed frequencies are harmonic, at Γ and transverse, with each degenerate set given once. Stability away from Γ wasn't calculated.", "The values leave out spin–orbit coupling.", "The remaining notes are on the crystal's structure and ground state.", "In our tests on five chlorides and bromides, the gap in r²SCAN with a U was up to 1.5 eV too narrow. We have tested no fluoride, whose gap may be several eV too narrow.", "With spin–orbit coupling a gap in r²SCAN+U is usually too narrow, so it needn't be nearer the real one than the gap without.", "r²SCAN+U can choose the wrong magnetic order, or give one to a crystal that really has none."], "structure": {"cell": {"a": 9.28, "b": 6.744, "c": 4.144, "beta": 92.19}, "sites": [["Ni", "4i", 0.3834, 0, 0.2309], ["Pt", "2a", 0, 0, 0], ["F", "4i", 0.1735, 0, 0.2765], ["F", "4i", 0.4031, 0, 0.7374], ["F", "8j", 0.1046, 0.2033, 0.7696]], "relaxed_in": "r²SCAN+U (U = 2.4 eV on Ni)", "starting_structure": "a calculated one from the Alexandria database"}, "values": {"static_permittivity": 5.02, "electronic_permittivity": 2.8, "ionic_permittivity": 2.22, "refractive_index": 1.67, "principal_refractive_indices": [1.605, 1.705, 1.709], "birefringence": 0.104, "reflectance_below_the_gap": 0.063, "electronic_polarisability_Å3_per_formula_unit": 11.6, "static_permittivity_tensor": [[4.59, 0, 0.28], [0, 5.24, 0], [0.28, 0, 5.25]], "electronic_permittivity_tensor": [[2.91, 0, 0.05], [0, 2.91, 0], [0.05, 0, 2.58]], "born_charges_e": [{"site": "Ni", "mean": 2.35, "tensor": [[2.36, 0, -0.05], [0, 2.52, 0], [0.2, 0, 2.17]]}, {"site": "Pt", "mean": 3.15, "tensor": [[3.53, 0, 0.23], [0, 3.31, 0], [-0.03, 0, 2.61]]}, {"site": "F1", "mean": -0.94, "tensor": [[-1.84, 0, -0.53], [0, -0.33, 0], [-0.54, 0, -0.64]]}, {"site": "F2", "mean": -1.12, "tensor": [[-1.04, 0, 0], [0, -0.68, 0], [-0.13, 0, -1.64]]}, {"site": "F3", "mean": -0.93, "tensor": [[-0.63, -0.54, 0.23], [-0.56, -1.58, 0.46], [0.24, 0.43, -0.6]]}], "infrared_active_frequencies_cm-1": [107, 167, 170, 225, 256, 259, 270, 309, 353, 367, 373, 425, 557, 562, 596], "permittivity_that_each_adds": [0.18, 0.13, 0.0, 0.09, 0.06, 0.01, 0.33, 0.53, 0.03, 0.08, 0.04, 0.2, 0.27, 0.18, 0.11], "other_optical_frequencies_cm-1": [77, 129, 147, 168, 189, 227, 240, 280, 320, 355, 372, 400, 579, 581, 620], "highest_polar_longitudinal_frequency_cm-1": 654}, "ground_state": {"method": "r²SCAN+U", "program": "dft", "energy_above_hull_meV_per_atom": 67, "magnetic_order": "antiferromagnetic"}, "notes_on_the_results": {"notes": ["Of the 2.22 that the ions add to the mean permittivity, 0.53 comes from the vibration at 309 cm⁻¹ (kinetic energy 81% F and 19% Ni), 0.33 from that at 270 cm⁻¹ (65% F and 32% Ni) and 0.27 from that at 557 cm⁻¹ (84% F and 16% Pt). The lowest vibration that adds 0.1 or more is at 107 cm⁻¹ (54% Ni, 27% Pt and 19% F), and adds 0.18. The polar vibrations' mean frequency, weighted by what each adds and taken over inverse squares, is 246 cm⁻¹.", "The lowest optical vibration's kinetic energy is 98% F, and the highest one's 98% F.", "The structure's symmetry forbids piezoelectricity.", "For comparison, the crystal was relaxed again and calculated wholly in PBEsol, with a U of 6.2 eV on Ni. Its volume there is 0.5% larger. Its gap on the k-mesh is then 2.24 eV. That gives a mean electronic permittivity of 3.09 and a static one of 5.51, with the lowest vibration at 74 cm⁻¹. That relaxation, and any run in PBEsol with phonons or Berry phases, count in this record's times, but not in its values."]}, "run_times": {"this_property": ["r²SCAN+U finite-difference Γ-point phonons with their ground state (22 atoms, 60 k-points, spin-polarised): 9.1 min on 16 vCPUs (AMD EPYC).", "r²SCAN+U single point with Berry-phase polarisation, 34 runs (22 atoms, 100 k-points, spin-polarised): 22 s to 2.2 min each on 16 vCPUs, summing to 36 min.", "HSE06 single point (22 atoms, 3×3×3 k-mesh, spin-polarised): 49 s on 16 vCPUs (Intel Xeon).", "HSE06 DFPT permittivity and Born charges with their ground state (22 atoms, 3×3×3 k-mesh, further k-points of its own for the field's response, spin-polarised): 11 min on 32 vCPUs (Intel Xeon).", "PBEsol+U single point (22 atoms, 36 k-points, spin-polarised): 29 s on 4 vCPUs (Intel Xeon).", "PBEsol+U single point (22 atoms, 175 k-points, spin-polarised): 33 s on 16 vCPUs (Intel Xeon).", "PBEsol+U relaxation (22 atoms, 36 k-points, spin-polarised, 6 steps): 12 s on 16 vCPUs (Intel Xeon).", "PBEsol+U single point with band energies, 3 runs (22 atoms, 175 k-points, spin-polarised): from 19 s (bands at 53 k-points) to 63 s (bands at 155 k-points) on 16 vCPUs, summing to 2.0 min.", "PBEsol+U DFPT Γ-point phonons, permittivity and Born charges with their ground state (22 atoms, 60 k-points, further k-points of its own for the field's response, spin-polarised): 3.9 min on 16 vCPUs (Intel Xeon).", "Together these used 20 vCPU-hours."]}}